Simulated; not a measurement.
{"formula": "Y2Zn3Si", "space_group": "Pmm2", "property": "electric field gradients and quadrupole couplings", "method": {"name": "r²SCAN", "program": "dft", "known_error": "In our tests on 74 crystals, 83 quadrupole couplings of various elements lay typically 10% from the measured ones, and within 25% four times in five, though small ones can be far off."}, "notes": ["The gradients are for atoms at rest. Vzz is the tensor's principal value of largest size. A coupling is the size of eQVzz/h, for the isotope's tabulated quadrupole moment Q (Stone, IAEA, INDC(NDS)-0833, 2021). A site's number counts its element's sites in the structure's order."], "caution": "Some of these results are doubtful; see the notes after them.", "structure": {"cell": {"a": 3.92, "b": 4.158, "c": 7.355}, "sites": [["Y", "1a", 0, 0, 0], ["Y", "1b", 0, 0.5, 0.4756], ["Zn", "1c", 0.5, 0, 0.3214], ["Zn", "1c", 0.5, 0, 0.6544], ["Zn", "1d", 0.5, 0.5, 0.8224], ["Si", "1d", 0.5, 0.5, 0.151]], "relaxed_in": "r²SCAN", "starting_structure": "a calculated one from the Alexandria database"}, "values": {"sites": {"Y1": {"Vzz_1e21_V_per_m2": -1.15, "asymmetry": 0.0}, "Y2": {"Vzz_1e21_V_per_m2": 0.73, "asymmetry": 0.4}, "Zn1": {"Vzz_1e21_V_per_m2": 2.99, "asymmetry": 0.59, "Vzz_axis": "along a", "isotope": "67Zn", "quadrupole_coupling_size_MHz": 8.82, "highest_NQR_line_MHz": 2.5}, "Zn2": {"Vzz_1e21_V_per_m2": 6.77, "asymmetry": 0.38, "Vzz_axis": "along a", "isotope": "67Zn", "quadrupole_coupling_size_MHz": 20.0, "highest_NQR_line_MHz": 5.83}, "Zn3": {"Vzz_1e21_V_per_m2": 5.44, "asymmetry": 0.25, "Vzz_axis": "along a", "isotope": "67Zn", "quadrupole_coupling_size_MHz": 16.1, "highest_NQR_line_MHz": 4.76}, "Si": {"Vzz_1e21_V_per_m2": -1.48, "asymmetry": 0.16}}}, "ground_state": {"method": "r²SCAN", "program": "dft", "energy_above_hull_meV_per_atom": 28, "magnetic_order": "none"}, "notes_on_the_results": {"notes": ["At Y1, Y2 and Si, a coarser mesh of k-points may change the gradient by up to a quarter, or by 0.04 × 10²¹ V/m² where it is small."]}, "run_times": {"this_property": ["r²SCAN single point with electric field gradients (6 atoms, 3,136 k-points): 54 s on 16 vCPUs (Intel Xeon).", "r²SCAN single point with electric field gradients (6 atoms, 1,584 k-points): 80 s on 4 vCPUs (Intel Xeon).", "Together these used 20 vCPU-minutes."]}}